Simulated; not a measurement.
{"formula": "CaPd", "space_group": "Pm-3m", "property": "surface energy and work function", "of": {"face": "(1 1 1)", "termination": "half a plane of Pd, with Ca at 1.01 Å beneath it as cut"}, "method": {"name": "r²SCAN on a slab", "program": "dft", "known_error": "In our r²SCAN tests, work functions were 0.2 eV too low on average and up to 0.7 (37 faces of 16 crystals), and five elements' mean surface energies within 21% of measurement; compounds' are untested."}, "notes": ["The surface stress is rough: in our test on one face of a metal, it went from 0.8 to 1.9 N/m with the mesh and the thickness.", "The cut leaves half of one plane on each side, and a face that ends in a whole plane can have very different values.", "The cut breaks 28.2 Ca–Pd (3.03 Å), 14.1 Ca–Ca (3.50 Å) and 14.1 Pd–Pd (3.50 Å) bonds per nm², for the two new faces together.", "The slab is bare and stoichiometric. A learned potential (PET-OMat) chose its cut and starting positions, from which r²SCAN relaxed it. A reconstruction may have been missed, and no other thickness was tried.", "The remaining notes are on the crystal's structure and ground state.", "A real form can lie above another if it is made at high pressure or temperature. DFT can also misrank two forms, as r²SCAN puts rutile above anatase, and hcp Co above bcc."], "structure": {"cell": {"a": 3.504}, "sites": [["Ca", "1a", 0, 0, 0], ["Pd", "1b", 0.5, 0.5, 0.5]], "relaxed_in": "r²SCAN", "starting_structure": "a calculated one from the Materials Project", "slab": {"atoms": 32, "thickness_A": 16.2, "surface_cell": {"a": 4.96, "b": 8.58, "gamma": 90.0}}}, "values": {"surface_energy_J_per_m2": 0.9, "work_function_eV": 3.1, "tensile_surface_stress_averaged_over_directions_N_per_m": 1.2, "outer_atoms_move_out_from_slab_middle_A": {"Pd": -0.54}}, "ground_state": {"method": "r²SCAN", "program": "dft", "energy_above_hull_meV_per_atom": 11, "magnetic_order": "none"}, "notes_on_the_results": {"notes": ["Another cut of this face gives 0.97 J/m², as the mean of its two sides.", "Another cut of this face gives 0.98 J/m².", "The remaining notes are on the crystal's structure and ground state.", "The crystal lies 11 meV per atom above another structure of this formula, one built by analogy with a form of EuPd, in space group Cmcm."]}, "run_times": {"this_property": ["The learned potential PET-OMat, first guess at the structure, which DFT may not use (2 atoms): 9 s on 4 vCPUs (Intel Xeon).", "The learned potential PET-OMat, screening and relaxations of candidate slabs, 3 runs (at most 112 atoms): from 17 s (1 face) to 43 s (7 faces) on 16 vCPUs (Intel Xeon), summing to 83 s.", "r²SCAN relaxation in a fixed cell (12 atoms, 88 k-points, cell with vacuum, 4 steps): 29 s on 4 vCPUs (Intel Xeon 6975P-C).", "r²SCAN relaxation in a fixed cell (32 atoms, 40 k-points, cell with vacuum, 4 steps): 45 s on 16 vCPUs (AMD EPYC).", "r²SCAN single point, 4 runs: from 13 s (2 atoms, 4,752 k-points) to 2.3 min (32 atoms, 77 k-points, cell with vacuum) on 4 vCPUs, summing to 3.6 min.", "r²SCAN relaxation in a fixed cell (8 atoms, 121 k-points, cell with vacuum, 4 steps): 23 s on 4 vCPUs (AMD EPYC).", "r²SCAN relaxation in a fixed cell, 4 runs (cell with vacuum): from 10 s (16 atoms, 64 k-points, 4 steps) to 50 s (32 atoms, 40 k-points, 4 steps) on 16 vCPUs (AMD EPYC), summing to 98 s.", "r²SCAN single point, 6 runs: from 10 s (2 atoms, 3,993 k-points) to 33 s (8 atoms, 256 k-points, cell with vacuum) on 4 vCPUs (AMD EPYC), summing to 2.1 min.", "r²SCAN single point, 3 runs (cell with vacuum): from 14 s (16 atoms, 121 k-points) to 48 s (32 atoms, 77 k-points) on 16 vCPUs (AMD EPYC), summing to 85 s.", "Together these used 1.8 vCPU-hours.", "These runs were for 7 cuts of its faces together."]}}